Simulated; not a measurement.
{"formula": "MgCdTe2", "space_group": "Amm2", "property": "relaxed structure and formation energy", "method": {"name": "r²SCAN+rVV10", "program": "dft", "known_error": "On compounds with a large volume per atom in our tests, it missed measured formation enthalpies by 0.06 eV per atom and volumes by 1.7% on average. Its competing phases and elements may have used one too. Put on one zero, their energies agreed within 0.13 meV per atom in nine of ten, but about one magnetic run in fifty ended in another state."}, "notes": ["A learned potential took the relaxation's first steps, and DFT finished it. No distortion of lower symmetry was looked for, except any that an order of spins or orbitals brings, so the crystal may be unstable against one.", "The values with spin–orbit coupling rest on a further run, with no atom moved. All the others leave it out.", "The hull is built from a list of measured and predicted phases of these elements, in the same method. Most of those were relaxed by a learned potential and then loosely by DFT, which in a few left the potential's cell as it was.", "A label such as Mg1 counts that element's sites, in the structure's order.", "The formation energy is relative to hcp Mg, hcp Cd and trigonal Te.", "The gap in r²SCAN+rVV10 is typically 20 to 30% too narrow, by our tests.", "With spin–orbit coupling a gap in r²SCAN+rVV10 is usually too narrow, so it needn't be nearer the real one than the gap without."], "structure": {"cell": {"a": 4.646, "b": 9.172, "c": 12.755}, "sites": [["Mg", "2a", 0, 0, 0], ["Mg", "2a", 0, 0, 0.2619], ["Cd", "4e", 0.5, 0.246, 0.5106], ["Te", "2b", 0.5, 0, 0.3804], ["Te", "2b", 0.5, 0, 0.8739], ["Te", "4d", 0, 0.2512, 0.1382]], "relaxed_in": "r²SCAN+rVV10", "before_relaxation": {"source": "a calculated one from the Alexandria database", "space_group": "Amm2", "cell": {"a": 4.673, "b": 9.355, "c": 13.114}, "sites": [["Mg", "2a", 0, 0, 0], ["Mg", "2a", 0, 0, 0.2575], ["Cd", "4e", 0.5, 0.2457, 0.5067], ["Te", "2b", 0.5, 0, 0.3779], ["Te", "2b", 0.5, 0, 0.875], ["Te", "4d", 0, 0.2477, 0.1342]]}}, "values": {"formation_energy_eV_per_atom": -0.702, "energy_above_hull_meV_per_atom": 71, "cohesive_energy_eV_per_atom": 2.74, "band_gap_eV": 1.87, "gap_is_direct": true, "least_direct_gap_eV": 1.87, "density_g_per_cm3": 4.79, "volume_Å3_per_atom": 33.97, "magnetic_order": "none", "formation_energy_with_spin_orbit_eV_per_atom": -0.694, "band_gap_with_spin_orbit_eV": 1.65, "least_direct_gap_with_spin_orbit_eV": 1.65, "dimensions_of_bonding": 3, "is_polar": true, "nearest_neighbours_Å": {"Mg–Te": 2.77, "Cd–Te": 2.8}, "neighbours": {"Mg1": "4 Te (2 at 2.83 and 2 at 2.90 Å) and 4 Cd at 3.29 Å [MgTe₄ tetrahedron]", "Mg2": "4 Te (2 at 2.77 and 2 at 2.79 Å) [MgTe₄ tetrahedron]", "Cd": "4 Te (1 at 2.80, 2 at 2.84 and 1 at 2.91 Å) and 2 Mg at 3.29 Å [CdTe₄ tetrahedron]", "Te1": "2 Mg at 2.77 Å and 2 Cd at 2.80 Å", "Te2": "2 Mg at 2.83 Å and 2 Cd at 2.91 Å", "Te3": "2 Mg at 2.79 and 2.90 Å and 2 Cd at 2.84 Å"}, "shortest_distances_of_other_pairs_Å": {"Mg–Mg": 3.34}, "lowest_mixture_of_other_formulas": [{"formula": "CdTe", "space_group": "F-43m", "share_of_atoms": 0.5, "formation_energy_eV_per_atom": -0.517, "structure_is_from": "the Materials Project"}, {"formula": "MgTe", "space_group": "P6_3mc", "share_of_atoms": 0.5, "formation_energy_eV_per_atom": -1.029, "structure_is_from": "the Materials Project"}], "energy_above_that_mixture_meV_per_atom": 71}, "notes_on_the_results": {"notes": ["Through its 4 Te, Mg1 shares edges with 1 Mg and 4 Cd, and corners with 2 Mg (Mg–Te–Mg 111°). Through its 4 Te, Mg2 shares an edge with 1 Mg, and corners with 2 Mg (Mg–Te–Mg 114°) and 8 Cd. Through its 4 Te, Cd shares edges with 2 Mg, and corners with 4 Mg and 4 Cd (Cd–Te–Cd 106 to 110°).", "Another structure of this formula, one from the Materials Project in space group R3m, lies 68 meV per atom below the crystal. That structure has a formation energy of −0.771 eV per atom and 34.0 Å³ per atom, and is listed with 4 atoms in its primitive cell. On its own mesh of k-points, that structure's gap is 1.9 eV in r²SCAN+rVV10.", "No moments survive from a start with parallel spins.", "The band gap is direct, at Γ."]}, "run_times": {"relaxation_and_ground_state": ["The learned potential PET-MAD, first guess at the structure, which DFT may not use (8 atoms): 12 s on 4 vCPUs (AMD EPYC).", "r²SCAN+rVV10 single point, 3 runs (8 atoms): from 9 s (32 k-points) to 17 s (128 k-points) on 4 vCPUs (AMD EPYC), summing to 41 s.", "r²SCAN+rVV10 relaxation (8 atoms, 32 k-points, 5 steps): 19 s on 4 vCPUs (AMD EPYC).", "r²SCAN+rVV10 single point with band energies, 2 runs (8 atoms, 32 k-points): 12 s (bands at 10 k-points) and 24 s (bands at 63 k-points) on 4 vCPUs (AMD EPYC).", "r²SCAN+rVV10+SOC single point with band energies, 2 runs (8 atoms, 32 k-points): 12 s (with a search for the band edges over many further k-points) and 13 s (bands at 10 k-points) on 16 vCPUs (AMD EPYC).", "Together these used 14 vCPU-minutes."]}}